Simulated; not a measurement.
{"formula": "Li2Mo2O5(SeO3)2", "space_group": "Pmn2_1", "property": "the band gap in LAK, TASK, mTASK or HLE17, semilocal stand-ins for a hybrid", "method": {"name": "a meta-GGA made for gaps, starting from the crystal as relaxed in r²SCAN", "program": "VASP 6.6.1", "settings": {"functional": "HLE17"}, "run_in": "HLE17", "in_general": "Each meta-GGA is self-consistent on the ground state's structure and magnetic order, without spin–orbit coupling. Against measured gaps, our mean signed errors for s–p semiconductors and for insulators over 4.5 eV were: TASK +0.1 and −0.5 eV, mTASK +0.4 and +0.5, LAK −0.2 and −2.4, HLE17 −0.3 and −1.7, and r²SCAN −0.6 and −2.5. All were low for oxides with empty d shells, and TASK averaged −0.7 in oxides and fluorides. VASP gives the levels, and our own scripts find the band edges. Any check in GPAW calls Libxc through a wrapper of our own for LAK and HLE17, and makes some of its PAW files afresh.", "caveats": ["HLE17's authors scaled its exchange and correlation empirically, partly to match semiconductors' measured band gaps, and this crystal may have been among those used."]}, "values": {"band_gap_in_HLE17_in_eV": 2.34, "excess_of_the_least_direct_gap_over_the_band_gap_in_HLE17_in_eV": 0.02}, "structure": {"cell": {"a": 8.288, "b": 16.69, "c": 19.266}, "sites": [["Li", "2a", 0, 0.0037, 0], ["Li", "2a", 0, 0.015, 0.4855], ["Li", "2a", 0, 0.4933, 0.2531], ["Li", "2a", 0, 0.4986, 0.732], ["Li", "4b", 0.2256, 0.3391, 0.4943], ["Li", "4b", 0.2266, 0.1652, 0.2415], ["Li", "4b", 0.2319, 0.6729, 0.4866], ["Li", "4b", 0.2318, 0.8369, 0.245], ["Mo", "4b", 0.2017, 0.8621, 0.5709], ["Mo", "4b", 0.2029, 0.8431, 0.0628], ["Mo", "4b", 0.204, 0.0017, 0.8456], ["Mo", "4b", 0.2047, 0.6481, 0.8163], ["Mo", "4b", 0.2065, 0.489, 0.0949], ["Mo", "4b", 0.2073, 0.3504, 0.813], ["Se", "2a", 0, 0.0103, 0.2221], ["Se", "2a", 0, 0.1718, 0.8798], ["Se", "2a", 0, 0.2364, 0.3898], ["Se", "2a", 0, 0.2633, 0.6381], ["Se", "2a", 0, 0.2664, 0.1146], ["Se", "2a", 0, 0.4649, 0.9268], ["Se", "2a", 0, 0.5189, 0.4684], ["Se", "2a", 0, 0.6575, 0.1242], ["Se", "2a", 0, 0.7057, 0.6758], ["Se", "2a", 0, 0.7813, 0.3683], ["Se", "2a", 0, 0.7994, 0.9196], ["Se", "2a", 0, 0.9838, 0.678], ["O", "2a", 0, 0.0048, 0.7649], ["O", "2a", 0, 0.0069, 0.8964], ["O", "2a", 0, 0.1029, 0.2505], ["O", "2a", 0, 0.1818, 0.6839], ["O", "2a", 0, 0.2676, 0.8486], ["O", "2a", 0, 0.274, 0.0308], ["O", "2a", 0, 0.3121, 0.4442], ["O", "2a", 0, 0.4009, 0.7913], ["O", "2a", 0, 0.4798, 0.0143], ["O", "2a", 0, 0.4917, 0.1433], ["O", "2a", 0, 0.5999, 0.7867], ["O", "2a", 0, 0.6135, 0.4907], ["O", "2a", 0, 0.7253, 0.8592], ["O", "2a", 0, 0.7526, 0.0929], ["O", "2a", 0, 0.7873, 0.6228], ["O", "2a", 0, 0.8029, 0.2856], ["O", "2a", 0, 0.891, 0.0327], ["O", "2a", 0, 0.916, 0.5505], ["O", "4b", 0.155, 0.1961, 0.1338], ["O", "4b", 0.1552, 0.2491, 0.5757], ["O", "4b", 0.1558, 0.2573, 0.3307], ["O", "4b", 0.1566, 0.7285, 0.7302], ["O", "4b", 0.1564, 0.4748, 0.5171], ["O", "4b", 0.1558, 0.6152, 0.0787], ["O", "4b", 0.1578, 0.9637, 0.2683], ["O", "4b", 0.1596, 0.4004, 0.9177], ["O", "4b", 0.159, 0.7116, 0.378], ["O", "4b", 0.1603, 0.1322, 0.8352], ["O", "4b", 0.1624, 0.9196, 0.6726], ["O", "4b", 0.1628, 0.7711, 0.9695], ["O", "4b", 0.1685, 0.9847, 0.4139], ["O", "4b", 0.168, 0.0906, 0.5249], ["O", "4b", 0.1693, 0.4108, 0.2687], ["O", "4b", 0.1698, 0.066, 0.0406], ["O", "4b", 0.1689, 0.5718, 0.2926], ["O", "4b", 0.1721, 0.4924, 0.6647], ["O", "4b", 0.1987, 0.8716, 0.1483], ["O", "4b", 0.2004, 0.7904, 0.5071], ["O", "4b", 0.2163, 0.9012, 0.8287], ["O", "4b", 0.222, 0.6112, 0.899], ["O", "4b", 0.2351, 0.2868, 0.7438], ["O", "4b", 0.2371, 0.3885, 0.08]], "relaxed_in": "r²SCAN", "starting_structure": "a measured one from the Crystallography Open Database"}, "notes_on_the_results": {"notes": ["Band gap in HLE17, by VASP, on the structure that r²SCAN gave: 2.34 eV, indirect, from Γ to the zone-boundary point k = (0.5, 0.5, 0). The least direct gap is 2.36 eV, at the zone-boundary point k = (0.5, 0.5, 0). Here k is in the reciprocal axes of the conventional cell.", "Band gap in r²SCAN itself, by our DFT code in the ground state: 2.68 eV, indirect, from Γ to the zone-boundary point k = (0.5, 0.5, 0)."]}, "run_times": {"this_calculation": ["VASP, HLE17 ground state and band-edge search, unfinished (204 atoms, 4 k-points): 9.6 h on 60 vCPUs (AMD EPYC).", "VASP, HLE17 ground state and band-edge search (204 atoms, 4 k-points): 7.6 h on 60 vCPUs (AMD EPYC).", "Together these used 1037 vCPU-hours."]}}